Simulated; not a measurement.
{"formula": "Sc2S3", "space_group": "C2/m", "property": "point defect", "of": {"defect": "O on S's site", "site": ["S", "4i", 0.2622, 0, 0.7556]}, "method": {"name": "r²SCAN supercell at one k-point, searched from several starting structures in PBEsol, corrected for its size, and set against HSE06's band edges", "program": "VASP 6.6.1, with our DFT code for the band edges and the permittivity, and pydefect 0.10.1 for the correction"}, "notes": ["O₂ is taken as no richer than at 1000 K and 1 bar, and all else is at 0 K.", "An electron that might trap itself beside it wasn't sought. Only the nearest neighbours are listed, so longer bonds may be left out.", "The remaining notes are on the crystal's structure and ground state.", "The gap in r²SCAN is typically 20 to 30% too narrow, by our tests."], "caution": "Some of these results are doubtful; see the notes after them.", "structure": {"cell": {"a": 6.404, "b": 11.076, "c": 6.37, "beta": 109.55}, "sites": [["Sc", "2a", 0, 0, 0], ["Sc", "2d", 0, 0.5, 0.5], ["Sc", "4g", 0, 0.3328, 0], ["S", "4i", 0.2622, 0, 0.7556], ["S", "8j", 0.2487, 0.338, 0.7595]], "relaxed_in": "r²SCAN", "starting_structure": "a calculated one from the Materials Project"}, "values": {"host_band_gap_eV": 1.92, "stable_charges": [0], "transition_levels": [], "formation_energy_with_fermi_level_at_valence_band_top_eV": {"+2": 1.78, "0": 0.79}, "formation_energy_with_fermi_level_in_mid_gap_eV": 0.79, "growth_for_these_energies": {"favours_the_defect": "most", "chemical_potentials_from_elements_at_0_K_eV": {"O": -2.86, "S": 0.0}, "in_equilibrium_with": ["solid Sc₂O₂S from the Materials Project"]}}, "ground_state": {"method": "r²SCAN", "program": "our DFT code", "energy_above_hull_meV_per_atom": 0, "magnetic_order": "none"}, "notes_on_the_results": {"notes": ["Charges from +2 to −2 were calculated, in a supercell of 50 atoms whose images lie 10.4 Å apart. There, at one mean-value k-point, away from Γ, VASP relaxed 18 defect structures with PBEsol, and then, with r²SCAN, the best at each charge that the defect held. A relaxation stops, often at its first step in the second functional, once it is predicted to gain under 4 meV more in the first or 8 meV in the second, and that gain is counted. One that runs out of steps may have up to 50 meV left. The size correction (after Kumagai and Oba) uses a static permittivity of 20 to 22 by axis. Of two sites it is on the one that is lowest at a charge of 0, by 0.12 eV in PBEsol. Its other charges were started only there, and on another site its levels may differ.", "Aligned by the mean electrostatic potential, HSE06's valence-band top lies 0.30 eV below r²SCAN's, and its conduction-band bottom 0.29 eV above r²SCAN's, whose gap is 1.32 eV with the supercell's settings. Unless it is said below, a deep level stays put while those edges move, so its depth changes by that edge's shift.", "The defect is neutral at every Fermi level, with no level in the gap. No positive state was found to be stable in the gap (though the crossing (+2/0) lies only 0.49 eV inside the valence band).", "At a charge of 0, it has 3 Sc at 2.03 to 2.06 Å, where S had 4 Sc at 2.57 to 2.64 Å (of which 1 Sc is now 3.43 Å away), and lies 0.7 Å off the site.", "Another form of this crystal is 4 meV per atom lower, so this one may be unstable to a distortion that this supercell can't hold."], "on_the_method": {"known_error": "This sort of defect wasn't checked systematically, but donors' levels deeper than 0.1 eV were 0.4 eV from measured ones on average, and anion vacancies' 0.6 eV; formation energies were 0.5 eV off for Schottky and Frenkel pairs, nearly all in halides, and a like calculation of neutral oxygen vacancies was 0.8 eV off."}}, "run_times": {"this_property": ["Our DFT code, r²SCAN single point (10 atoms, 36 k-points): 8 s on 4 vCPUs (AMD EPYC).", "Our DFT code, HSE06 single point with band energies (10 atoms, 80 k-points, bands at 2 k-points): 86 s on 16 vCPUs (AMD EPYC).", "Our DFT code, r²SCAN single point with band energies (10 atoms, 100 k-points, bands at 4 k-points): 8 s on 4 vCPUs (AMD EPYC).", "Our DFT code, r²SCAN DFPT Γ-point phonons, permittivity and Born charges with their ground state (10 atoms, 80 k-points, further k-points of its own for the field's response): 44 s on 16 vCPUs (AMD EPYC).", "pydefect, finite-size charge corrections, 18 runs: 2 to 3 s each on 4 vCPUs (AMD EPYC), summing to 38 s.", "Its runs, timed or not, include those on the perfect crystal, and any on an element, but not those behind its hull of competing phases."]}}